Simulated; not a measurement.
{"formula": "LuTa7O19", "space_group": "P-6c2", "property": "Pockels effect", "method": {"name": "r²SCAN perturbation theory for χ⁽²⁾, the Raman tensors, the Born charges and the vibrations at Γ, in a clamped cell at 0 K and at low optical frequency", "program": "The DFT code, with our own scripts for combining those by Veithen, Gonze and Ghosez's formula", "known_error": "In our tests on ten bulk crystals with gaps over 1.5 eV in r²SCAN, a main entry was typically 16% from the measured one and 0.6 to 1.3 times it, but three or four times off against films of AlN and GaN, and other entries were rougher."}, "notes": ["r is in Voigt's notation, with x along a and z along c. Symmetry gives the entries that aren't listed, and all change sign in the inverted crystal.", "Each largest value is over all polarisations of the light and directions of the field. The field's sense, which isn't given, is the one that makes r positive, and its parts' signs follow that.", "A field E changes the refractive index n by −n³rE/2.", "The values leave out spin–orbit coupling.", "The remaining notes are on the crystal's structure and ground state.", "In a wide-gap oxide of Ti, V, Nb, Ta, Mo or W, the gap in r²SCAN is typically 0 to 15% below the measured edge of absorption, by our tests.", "With spin–orbit coupling a gap in r²SCAN is usually too narrow, so it needn't be nearer the real one than the gap without."], "caution": "The crystal's structure or ground state is in some doubt; see the notes after the results.", "values": {"largest_r_pm_per_V": 0.09, "largest_n3r_pm_per_V": 1.04, "largest_n3r_over_the_permittivity_along_the_field_pm_per_V": 0.03, "of_the_largest_r": {"light_polarised": "along a", "field": "at θ = 90° from z and φ = 90° from x", "electrons_part_pm_per_V": -0.13, "ions_part_pm_per_V": 0.23, "clamped_permittivity_along_the_field": 30.2, "vibrations_that_give_most": [{"frequency_cm-1": 159, "part_pm_per_V": 1.6, "kinetic_energy": "51% on O and 47% on Ta"}, {"frequency_cm-1": 164, "part_pm_per_V": -0.72, "kinetic_energy": "54% on O and 46% on Ta"}]}, "r_pm_per_V": {"r22": -0.09}, "electrons_parts_pm_per_V": {"r22": 0.13}, "ions_parts_pm_per_V": {"r22": -0.23}, "refractive_indices_for_light_polarised": {"across c": 2.229, "along c": 2.288}}, "structure": {"cell": {"a": 6.202, "c": 19.881}, "sites": [["Lu", "2a", 0, 0, 0], ["Ta", "2c", "1/3", "2/3", 0], ["Ta", "12l", 0.0268, 0.333, 0.1556], ["O", "4g", 0, 0, 0.1314], ["O", "4h", "1/3", "2/3", 0.1654], ["O", "6k", 0.0457, 0.2909, 0.25], ["O", "12l", 0.0963, 0.3742, 0.0554], ["O", "12l", 0.4206, 0.0869, 0.6531]], "relaxed_in": "r²SCAN", "starting_structure": "a calculated one from the Materials Project"}, "ground_state": {"method": "r²SCAN", "program": "dft", "energy_above_hull_meV_per_atom": 5, "magnetic_order": "none"}, "notes_on_the_results": {"notes": ["The electrons' response keeps r²SCAN's own gap, which is about 3.8 eV on its k-mesh, though a mesh can miss the band edges. The cell is clamped, as above its acoustic resonances, so the part that a piezoelectric strain adds is left out.", "An assumed error of 0.06 eV/Å² in the force constants could change the largest r by about 0.07 pm/V.", "The product n³r is largest for about the same light and field as r.", "The ratio of n³r to the clamped permittivity along the field is largest for about the same light and field as r.", "The remaining notes are on the crystal's structure and ground state.", "The ground state's band edges weren't searched for again with spin–orbit coupling, so its gap with that may be too wide."]}, "run_times": {"this_property": ["r²SCAN DFPT Raman tensors and χ⁽²⁾ with their ground state (54 atoms, 9 k-points, further k-points of its own for the field's response): 13 min on 16 vCPUs (Intel Xeon).", "r²SCAN DFPT Γ-point phonons, permittivity and Born charges with their ground state (54 atoms, 32 k-points, further k-points of its own for the field's response): 4.8 min on 16 vCPUs (AMD EPYC).", "Together these used 4.6 vCPU-hours."]}}